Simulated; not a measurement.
{"formula": "LiNpBr5", "space_group": "C2/c", "property": "magnetic ground state among collinear orders", "method": {"name": "r²SCAN+U (U = 1 eV on Np)", "program": "dft", "known_error": "Our tests don't give its error for the magnetic order of a compound of Np or Pu, and it can choose the wrong order, or give one to a crystal that really has none."}, "notes": ["The moments are spins alone, and a site's is that within a sphere whose radius is about 0.4 of its atom's shortest bond.", "A label such as Br2 counts that element's sites, in the structure's order.", "The values with spin–orbit coupling rest on a further run, with no atom moved and the spins started along c. All the others leave it out. A small change in an actinide's spin doesn't show that the coupling matters little.", "The moments on neptunium are the spins alone, without the orbital moment, which opposes the spin and is usually as large or larger. The real moments on neptunium, and their order, may be quite different, or they may vanish.", "With spin–orbit coupling a gap in r²SCAN+U is usually too narrow, so it needn't be nearer the real one than the gap without."], "caution": "Some of these results are doubtful; see the notes after them.", "values": {"magnetic_order": "antiferromagnetic", "kind_of_order_is_decided_in_this_method": false, "net_moment_μB_per_formula_unit": 0.0, "site_moments_μB": {"Np": [2.99, -2.99], "Br2": [0.04, -0.04], "Br3": [0.03, -0.03]}, "with_spin_orbit": {"sizes_of_spin_moments_μB": {"Np": 2.84}}, "without_it_on_the_same_k_points": {"sizes_of_spin_moments_μB": {"Np": 2.99}}, "list_of_orders": [{"order": "the ground state's order (spins opposed in all of the Np–Np pairs at 5.49 Å, all at 7.33 Å and none at 7.37 Å)", "energy_meV_per_magnetic_atom": -0.4}, {"order": "spins opposed in all of the Np–Np pairs at 5.49 Å, none at 7.33 Å and all at 7.37 Å", "energy_meV_per_magnetic_atom": -0.3}, {"order": "spins opposed in half of the Np–Np pairs at 5.49 Å, half at 7.33 Å and all at 7.37 Å", "energy_meV_per_magnetic_atom": -0.2}, {"order": "spins opposed in half of the Np–Np pairs at 5.49 Å, half at 7.33 Å and none at 7.37 Å", "energy_meV_per_magnetic_atom": -0.2}, {"order": "parallel spins", "energy_meV_per_magnetic_atom": 0}]}, "structure": {"cell": {"a": 10.738, "b": 10.093, "c": 10.635, "beta": 118.23}, "sites": [["Li", "4e", 0, 0.1314, 0.25], ["Np", "4c", 0.25, 0.25, 0], ["Br", "4e", 0, 0.67, 0.25], ["Br", "8f", 0.1173, 0.3015, 0.1598], ["Br", "8f", 0.1711, 0.011, 0.473]], "relaxed_in": "r²SCAN+U (U = 1 eV on Np)", "starting_structure": "a calculated one from the Alexandria database"}, "ground_state": {"method": "r²SCAN+U", "program": "dft", "energy_above_hull_meV_per_atom": 40}, "notes_on_the_results": {"notes": ["By their coarse meshes of k-points, the list's energies can be several meV off.", "The lowest orders that were compared lie within 1 meV per magnetic atom of each other, so in this method the crystal would order only below about 10 K, if at all, unless other pairs of spins couple more strongly.", "The magnetic order is undecided, since the lowest states are too close to rank with confidence. One of them has a net moment of 3.0 μB per formula unit, and the values are for another. Spins are opposed in all of the Np–Np pairs at 5.49 Å and in all at 7.33 Å. The spins form alternating (001) layers, 4.7 Å apart. The pairs that Br bridges at over 140° are Np–Br–Np at 5.49 Å (147°), all opposed.", "This is the lowest state found from seven collinear starts. The list's distances and energies, per Np, are from rougher runs with fewer k-points, on the structure relaxed from parallel spins. With the full k-points, and relaxed only where that promised a gain, this state lies 0.4 meV per Np below parallel spins. Relaxing this order promised next to no gain, so its structure is the one to which the parallel start relaxed. The gap depends on the order: in r²SCAN+U and on the same k-points, another state, with a net moment of 3.0 μB per formula unit, has a gap that is 0.23 eV narrower. The list leaves out further states, from −0.2 up.", "The electrons with a U may settle in several states, and this is the lowest that a search found in this cell."]}}